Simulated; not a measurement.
{"formula": "Sr2Cu2S3", "space_group": "C2/m", "property": "band gap", "method": {"name": "HSE06, without phonons or spin–orbit coupling, but for the values that name the coupling", "program": "dft", "known_error": "In our tests on 80 compounds of Cu or Ag, HSE06 missed the measured gap by 0.35 eV on average, and was usually too narrow."}, "notes": ["HSE06's band edges were sought on its k-mesh, at points where the ground state's bands lie at or near their edges, and where its own levels pointed to a narrower gap. So a place that symmetry doesn't fix is usually taken from those bands, and is only rough.", "Coordinates of k are in the reciprocal axes of the conventional cell."], "values": {"band_gap_eV": 1.85, "gap_type": "indirect", "valence_top_at": "Γ", "conduction_bottom_at": "near k = (1, 0.4, 0)", "least_direct_gap_eV": 2.29, "least_direct_gap_at": "Γ", "band_gap_with_spin_orbit_eV": 1.83}, "structure": {"cell": {"a": 13.394, "b": 4.05, "c": 6.019, "beta": 105.86}, "sites": [["Sr", "4i", 0.3439, 0, 0.7997], ["Cu", "4i", 0.0948, 0, 0.7292], ["S", "2a", 0, 0, 0], ["S", "4i", 0.3328, 0, 0.3038]], "relaxed_in": "r²SCAN", "starting_structure": "a calculated one from the Alexandria database"}, "ground_state": {"method": "r²SCAN", "program": "dft", "energy_above_hull_meV_per_atom": 64, "band_gap_eV": 1.04, "magnetic_order": "none"}, "notes_on_the_results": {"notes": ["The gap with spin–orbit coupling is HSE06's, less the 0.02 eV that the coupling takes from the gap in r²SCAN on this structure."]}, "run_times": {"this_property": ["HSE06 single point with band energies (7 atoms, 135 k-points, bands at 8 k-points): 28 s on 16 vCPUs (AMD EPYC).", "r²SCAN+SOC single point with band energies (7 atoms, 72 k-points, with a search for the band edges over many further k-points): 10 s on 16 vCPUs (AMD EPYC).", "Together these used 10 vCPU-minutes.", "Of these, the runs added for a study of the band edges with spin–orbit coupling (methods run: r²SCAN+SOC) used 2.7 vCPU-minutes.", "A calculation may also rest on runs that weren't added for it."]}}